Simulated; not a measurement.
{"formula": "KClO3", "space_group": "R3m", "property": "phonon spectrum", "method": {"name": "harmonic phonons by finite displacements in r²SCAN", "program": "The DFT code for the forces and phonopy 4.13 for the interpolation, with our own scripts for the force constants and sums", "known_error": "In our tests of r²SCAN on insulators without moments, the highest optical frequency at Γ, without any longitudinal shift, was typically 1.3% from the measured one (91 crystals) and the entropy at 298 K 1.2% (62), with nine in ten within about 6 and 4%, but one soft polar mode was 30% too low."}, "notes": ["The force constants are from frozen waves at 13 distinct wavevectors, on a superlattice that is at least 17 Å across.", "The LO–TO splitting is from Born charges and ε∞ found by perturbation theory with r²SCAN.", "The optical frequencies at Γ are without the shift of the longitudinal modes.", "The sums over the modes are given whether or not the crystal survives to each temperature, and leave out anharmonicity and thermal expansion.", "An instability between the calculated wavevectors could be missed, as could a weak one to a uniform strain.", "The Debye temperature is that of a Debye spectrum with the same mean frequency, and can lie far from the usual one, which rests on the sound waves.", "Wavevectors q are in the reciprocal axes of the conventional cell.", "The remaining notes are on the crystal's structure and ground state.", "A real form can lie above another if it is made at high pressure or temperature. DFT can also misrank two forms, as r²SCAN puts rutile above anatase, and hcp Co above bcc.", "The gap in r²SCAN is typically 20 to 30% too narrow, by our tests."], "caution": "Some of these results are doubtful; see the notes after them.", "values": {"has_imaginary_modes": false, "highest_frequency_cm-1": 1027, "optical_frequencies_at_gamma_cm-1": [105, 111, 126, 126, 151, 151, 479, 479, 610, 938, 945, 945], "highest_longitudinal_frequency_at_gamma_cm-1": 1027, "frequencies_at_zone_boundary_cm-1": {"q = (0, 1/2, 1)": [56, 58, 100, 100, 118, 126, 127, 146, 163, 487, 488, 610, 930, 975, 976], "q = (1/2, 0, 1/2)": [66, 81, 82, 93, 116, 124, 136, 152, 169, 480, 488, 610, 933, 943, 1010], "q = (0, 0, 3/2)": [75, 75, 76, 114, 116, 116, 146, 146, 146, 488, 488, 612, 938, 970, 970]}, "dispersion_cm-1": {"(ζ, 0, 0)": {"ζ = 0": [0, 0, 0, 105, 111, 126, 144, 151, 178, 479, 485, 610, 938, 945, 1027], "ζ = 3/8*": [59, 60, 89, 102, 109, 120, 147, 149, 158, 481, 487, 610, 935, 948, 1016], "ζ = 3/4": [63, 86, 92, 103, 111, 121, 133, 144, 157, 484, 488, 612, 935, 956, 986], "ζ = 9/8*": [64, 74, 89, 103, 117, 123, 135, 145, 153, 486, 487, 614, 938, 965, 968], "ζ = 3/2": [56, 58, 100, 100, 118, 126, 127, 146, 163, 487, 488, 610, 930, 975, 976]}, "(ζ, ζ, 0)": {"ζ = 0": [0, 0, 0, 105, 111, 126, 144, 151, 178, 479, 485, 610, 938, 945, 1027], "ζ = 1/6*": [45, 51, 74, 100, 112, 126, 146, 150, 163, 480, 487, 610, 936, 948, 1019], "ζ = 1/4": [60, 72, 88, 104, 112, 126, 138, 148, 157, 482, 488, 610, 933, 953, 1012], "ζ = 1/3*": [64, 83, 88, 104, 113, 125, 131, 146, 158, 483, 488, 609, 931, 959, 1002], "ζ = 1/2": [56, 58, 100, 100, 118, 126, 127, 146, 163, 487, 488, 610, 930, 975, 976]}, "(0, 0, ζ)": {"ζ = 0": [0, 0, 0, 111, 126, 126, 151, 151, 154, 479, 479, 621, 945, 945, 949], "ζ = 3/8*": [25, 25, 42, 107, 126, 126, 147, 147, 151, 480, 480, 619, 948, 950, 950], "ζ = 3/4": [61, 61, 82, 96, 124, 124, 143, 143, 146, 484, 484, 616, 943, 958, 958], "ζ = 9/8*": [72, 72, 82, 106, 119, 119, 145, 145, 145, 487, 487, 613, 939, 967, 967], "ζ = 3/2": [75, 75, 76, 114, 116, 116, 146, 146, 146, 488, 488, 612, 938, 970, 970]}}, "density_of_states": {"bin_width_cm-1": 100, "percent_of_modes": [21, 39, 0, 0, 13, 0, 7, 0, 0, 18, 2]}, "mean_frequency_cm-1": 364, "mean_frequency_by_element_cm-1": {"K": 109, "Cl": 486, "O": 409}, "debye_temperature_of_the_mean_frequency_K": 699, "widest_gap_cm-1": 309, "branch_groups": [{"branches": 9, "range_cm-1": [0, 178], "kinetic_energy_percent": {"O": 51, "K": 33, "Cl": 16}}, {"branches": 2, "range_cm-1": [479, 489], "kinetic_energy_percent": {"O": 88, "Cl": 12}}, {"branches": 1, "range_cm-1": [609, 621], "kinetic_energy_percent": {"O": 69, "Cl": 30}}, {"branches": 3, "range_cm-1": [930, 1027], "kinetic_energy_percent": {"O": 65, "Cl": 35}}], "zero_point_energy_meV_per_atom": 67.7, "vibrational_free_energy_meV_per_atom": {"50 K": 67, "100 K": 63, "200 K": 47, "298 K": 23, "600 K": -87, "1000 K": -286}, "vibrational_entropy_J_per_K_mol_atoms": {"50 K": 3.6, "100 K": 10.4, "200 K": 20.2, "298 K": 27.2, "600 K": 41.7, "1000 K": 53.6}, "isochoric_heat_capacity_J_per_K_mol_atoms": {"50 K": 7.1, "100 K": 12.2, "200 K": 16.1, "298 K": 18.6, "600 K": 22.5, "1000 K": 23.9}, "isochoric_specific_heat_at_298_K_J_per_g_K": 0.76, "mean_on_site_force_constant_N_per_m": {"K": 30, "Cl": 805, "O": 267}, "rms_displacement_along_one_axis_at_298_K_Å": null, "rms_displacement_along_one_axis_at_0_K_Å": {"K": 0.067, "Cl": 0.053, "O": 0.079}, "rms_displacement_by_axis_at_298_K_Å": null}, "measured": ["Measured on KClO3 (P21/m): heat capacity 23.96 cal/(mol K) (298 K).", "Measured on KClO3 (P21/m): heat capacity 100.2 J/(mol K) (298 K).", "Measured on KClO3 (P21/m): heat capacity 100.3 J/(mol K), or 20.06 J/(K·mol of atoms) (298.15 K, evaluated compilation).", "Measured on KClO3 (P21/m): highest zone-centre phonon 982 cm⁻¹ (Raman).", "Measured on KClO3 (P21/m): standard entropy 143.1 J/(mol K) (298.15 K, evaluated compilation).", "Measured on KClO3 (P21/m): standard entropy 143.1 J/(mol K) (298 K)."], "structure": {"cell": {"a": 5.74, "c": 8.521}, "sites": [["K", "3a", 0, 0, 0], ["Cl", "3a", 0, 0, 0.4857], ["O", "9b", 0.1392, 0.8608, 0.4189]], "relaxed_in": "r²SCAN", "starting_structure": "a calculated one from the Materials Project"}, "ground_state": {"method": "r²SCAN", "program": "dft", "energy_above_hull_meV_per_atom": 112, "magnetic_order": "none"}, "notes_on_the_results": {"notes": ["The zone's boundary is listed only where a wave doubles the cell. The softest mode there has 67% of its kinetic energy on O, 21% on K and 13% on Cl, and moves the atoms mostly perpendicular to c. O moves furthest.", "In the interpolation, a few waves near zero frequency give 14% of the atoms' mass-weighted mean square displacement when warm. So the displacements at 298 K are unsettled and may be far off, and those at 0 K and the sums at 50 to 200 K are less sure than the rest.", "The dispersion's lines are in the reciprocal axes of the conventional cell, and run from Γ up to the wave that doubles the primitive cell. A point with * is interpolated, which is least sure for the lowest branches, and can make a real mode imaginary. At ζ = 0 the longitudinal modes have their shift for that direction. Here the interpolation may well make the lowest modes too soft.", "The remaining notes are on the crystal's structure and ground state.", "Another structure of this formula, a measured one (COD 2106873) in space group P2_1/m, lies 7 meV per atom below the crystal."]}, "run_times": {"this_property": ["r²SCAN single point, 111 runs: from 7 s (5 atoms, 128 k-points) to 35 s (20 atoms, 32 k-points) on 4 vCPUs (Intel Xeon), summing to 43 min.", "r²SCAN DFPT permittivity and Born charges with their ground state (5 atoms, 112 k-points, further k-points of its own for the field's response): 8 s on 4 vCPUs (Intel Xeon 6975P-C).", "phonopy, phonon spectrum and thermal properties from given force constants (5 atoms): 2 s on 4 vCPUs (Intel Xeon).", "phonopy, phonon density of states from given force constants (5 atoms): 2 s on 4 vCPUs (Intel Xeon).", "phonopy, phonon dispersion from given force constants (5 atoms): 2 s on 4 vCPUs (Intel Xeon).", "Together these used 2.9 vCPU-hours."]}}